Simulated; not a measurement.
{"formula": "V5WAl2", "space_group": "P-4m2", "property": "plasma frequency and Fermi velocity", "method": {"name": "r²SCAN", "program": "The DFT code and BoltzTraP2 26.3.1", "known_error": "In our tests on 28 metals, its plasma frequencies missed the measured ones by 13% in the median and were mostly too high, most of all in the magnets Fe and FeSn, at 1.7 and 2.6 times the measured."}, "notes": ["BoltzTraP2 interpolated the bands from 250 irreducible k-points. The sums over the Fermi surface are at 300 K, without spin–orbit coupling. The plasma frequency is Drude's, unscreened. All electrons are taken to have one mean free path λ, which isn't calculated. Correlations that make electrons heavier are left out.", "These are the figures of the magnetic order that is given, and can change much with that order.", "The remaining notes are on the crystal's structure and ground state.", "r²SCAN can give a metal moments that are too large, or that the real one lacks, and can choose the wrong order."], "values": {"plasma_frequency_eV": 2.91, "rms_fermi_velocity_1e5_m_per_s": 2.07, "resistivity_times_mean_free_path_1e-16_ohm_m2": 12.9, "lowest_plasma_frequency_eV": 2.48, "highest_plasma_frequency_eV": 3.11, "resistivity_times_mean_free_path_along_best_axis_1e-16_ohm_m2": 11.8, "resistivity_times_mean_free_path_along_worst_axis_1e-16_ohm_m2": 16.2}, "structure": {"cell": {"a": 4.753, "c": 4.965}, "sites": [["V", "1a", 0, 0, 0], ["V", "4k", 0.2384, 0.5, 0.2616], ["W", "1d", 0, 0, 0.5], ["Al", "2g", 0, 0.5, 0.7599]], "relaxed_in": "r²SCAN", "starting_structure": "a calculated one from the Open Quantum Materials Database"}, "ground_state": {"method": "r²SCAN", "program": "dft", "energy_above_hull_meV_per_atom": 84, "magnetic_order": "antiferromagnetic"}, "notes_on_the_results": {"notes": ["The plasma frequency is 3.11 eV in the ab plane and 2.48 along c, with a root mean square of 2.91. On their own k-mesh, these sums have 1.06 states per eV and atom at the Fermi level.", "The resistivity times λ is 11.8 × 10⁻¹⁶ Ω m² in the ab plane and 16.2 along c, with a harmonic mean of 12.9."]}, "run_times": {"this_property": ["r²SCAN single point with band energies, 5 runs (16 atoms, 384 k-points, spin-polarised): from 38 s (bands at 45 k-points) to 1.7 min (bands at 320 k-points) on 16 vCPUs (AMD EPYC), summing to 5.9 min.", "BoltzTraP2, band interpolation and Boltzmann transport, 3 runs (16 atoms, 32 bands): from 5 s (45 irreducible k-points) to 9 s (250 irreducible k-points) on 4 vCPUs (AMD EPYC), summing to 19 s.", "Together these used 95 vCPU-minutes."]}}